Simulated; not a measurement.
{"formula": "Rb2CuBr3Cl", "space_group": "Immm", "property": "magnetic ordering temperature, exchange couplings and magnons", "method": {"name": "r²SCAN linear response, with a classical Monte Carlo", "program": "The DFT code and UppASD 6.0.2"}, "notes": ["These values belong to the calculated collinear order, which may well not be the real one, and another order would have others.", "The spins are turned slightly, with all the electrons free to relax, and the energy is mapped on E = −Σ J e·e over pairs of unit vectors, so a positive J favours parallel spins.", "The response leaves out the U with which the crystal was relaxed.", "The model leaves out anisotropy, which can hold a collinear order against a small gain.", "The Curie–Weiss temperature is much rougher than an ordering temperature, and can have the wrong sign where couplings compete.", "A coupling's neighbours are the number of such pairs that an atom of its first site has, on average.", "An element's sites are numbered as they come in the structure.", "The remaining notes are on the crystal's structure and ground state.", "r²SCAN+U+rVV10 can choose the wrong magnetic order, or give one to a crystal that really has none."], "caution": "Some of these results are doubtful; see the notes after them.", "structure": {"cell": {"a": 4.997, "b": 5.139, "c": 16.402}, "sites": [["Rb", "4i", 0, 0, 0.3622], ["Cu", "2a", 0, 0, 0], ["Br", "2d", 0.5, 0, 0.5], ["Br", "4i", 0, 0, 0.154], ["Cl", "2b", 0, 0.5, 0.5]], "relaxed_in": "r²SCAN+U+rVV10 (U = 3 eV on Cu)", "starting_structure": "a calculated one from the Alexandria database"}, "values": {"curie_temperature_K": null, "mean_field_temperature_K": null, "curie_weiss_temperature_K": 207, "model_keeps_the_order": false, "magnon_bandwidth_meV": null, "mean_spins_with_what_they_induce_μB": {"Cu": 0.96}, "chief_couplings": [{"pair": "Cu–Cu", "distance_Å": 5.0, "neighbours": 2, "J_meV": 21.7}, {"pair": "Cu–Cu", "distance_Å": 5.14, "neighbours": 2, "J_meV": 21.1}, {"pair": "Cu–Cu", "distance_Å": 7.17, "neighbours": 4, "J_meV": -1.4}, {"pair": "Cu–Cu", "distance_Å": 8.95, "neighbours": 8, "J_meV": 0.05}, {"pair": "Cu–Cu", "distance_Å": 9.99, "neighbours": 2, "J_meV": -2.6}, {"pair": "Cu–Cu", "distance_Å": 10.28, "neighbours": 2, "J_meV": -9.6}, {"pair": "Cu–Cu", "distance_Å": 20.56, "neighbours": 2, "J_meV": 1.4}]}, "ground_state": {"method": "r²SCAN+U+rVV10", "program": "dft", "energy_above_hull_meV_per_atom": 31, "magnetic_order": "ferromagnetic", "kind_of_order_is_decided_in_this_method": false}, "notes_on_the_results": {"notes": ["An oxide or a halide without a gap is often a false metal, whose couplings can be far from the real crystal's.", "In this calculation it is a metal. The moments on Br1 (0.10 μB) and Br2 (0.11 μB) count as induced, and not as spins. Induced moments are by Hirshfeld's partitioning.", "All of one atom's couplings add up to: Cu +53.4 meV. The model fades them out between 12 and 24 Å, and each sum is of the faded ones, though the chief couplings are given whole.", "Cooled in UppASD, the model ends in a spiral or canted state, 5.2 meV per spin below this order. That gain is 16.2% of the cooled state's energy. In that state the Cu–Cu pairs at 5.14 Å that are parallel in this order have a mean cosine of +0.42, and the Cu–Cu pairs at 10.28 Å that are parallel in this order have a mean cosine of −0.65.", "In a classical Monte Carlo (UppASD) the cooled state orders at 73 K, against 245 K in mean field. Since that state isn't the collinear order that was calculated, neither of its temperatures is given as a value. Couplings from small turns may not hold so far from the calculated order, so they suggest only that turning some spins would lower it. In one direction its order has next to no stiffness, since its layers or chains are hardly coupled or since couplings cancel, and a lone layer or chain of such spins never quite orders. So the Monte Carlo's figure is only an estimate: the temperature at which the order spreads across the finite sample that was simulated, or across one of its layers. Whether and where the real crystal orders would depend on its anisotropy and on quantum fluctuations, which are left out.", "The response is on a k-mesh of 512 points, with a smearing of 0.1 eV.", "A metal's distant couplings converge slowly. In our test on 142 metals of up to 16 atoms, by the force theorem, a k-mesh 1.5 times as fine, with the couplings faded out by 36 Å, changed the mean-field temperature by a median 1%. It changed those stiffnesses and magnon speeds that we would give as values by a median 3%, and one in ten by over 14%, and it reversed the order's stability against small turns in 9 of the metals.", "The remaining notes are on the crystal's structure and ground state.", "The magnetic order is undecided, since the lowest states are too close to rank with confidence.", "The crystal comes out as a metal with its U, which suits insulators: a U favours moments, and an order of charges or orbitals that would open a gap can be missed."]}, "run_times": {"this_property": ["r²SCAN single point (7 atoms, 72 k-points, spin-polarised, light settings): 30 s on 4 vCPUs (Intel Xeon).", "r²SCAN single point with exchange couplings (7 atoms, 512 k-points, spin-polarised): 8.6 min on 8 vCPUs (Intel Xeon).", "UppASD, classical Heisenberg Monte Carlo temperature scan with the model's ground state (1 spin and 131 couplings per cell, supercells of some thousands of spins): 4.4 min on 2 vCPUs (Intel Xeon).", "Together these used 80 vCPU-minutes."]}}